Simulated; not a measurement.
{"formula": "Cu4BrCl5", "space_group": "Pmmn", "property": "relaxed structure and formation energy", "method": {"name": "r²SCAN+U (U = 3 eV on Cu)", "program": "dft", "known_error": "On oxides, oxysalts and halides of mono- and divalent Cu in our tests, each left out of the fit of its elements' energies, it missed measured formation enthalpies by 0.02 eV per atom on average. Its competing phases and elements may have used any of our builds. Put on one zero, their energies agreed within 0.13 meV per atom in nine of ten, but about one magnetic run in fifty ended in another state."}, "notes": ["The energies of the metals with a U, and of O₂, F₂ and Cl₂, each have a shift that is fitted to measured formation enthalpies.", "A label such as Cu1 counts that element's sites, in the structure's order.", "The formation energy is relative to Cu's fitted energy, solid Br₂ and Cl₂'s fitted energy.", "Our list of phases has no other structure of this formula, so none was compared.", "In our tests on five chlorides and bromides, the gap in r²SCAN with a U was up to 1.5 eV too narrow.", "r²SCAN+U can choose the wrong magnetic order, or give one to a crystal that really has none."], "caution": "Some of these results are doubtful; see the notes after them.", "structure": {"origin_choice": 2, "cell": {"a": 6.985, "b": 10.342, "c": 5.874}, "sites": [["Cu", "4e", 0.25, 0.0093, 0.0086], ["Cu", "4f", 0.5217, 0.25, 0.5198], ["Br", "2a", 0.25, 0.25, 0.2699], ["Cl", "2b", 0.25, 0.75, 0.7474], ["Cl", "8g", 0.0015, 0.5776, 0.2263]], "relaxed_in": "r²SCAN+U (U = 3 eV on Cu)", "before_relaxation": {"source": "a calculated one from the Alexandria database", "space_group": "Pmmn", "origin_choice": 2, "cell": {"a": 7.094, "b": 10.675, "c": 5.999}, "sites": [["Cu", "4e", 0.25, 0.0092, 0.0109], ["Cu", "4f", 0.5094, 0.25, 0.5402], ["Br", "2a", 0.25, 0.25, 0.2854], ["Cl", "2b", 0.25, 0.75, 0.6999], ["Cl", "8g", 0.0002, 0.5814, 0.214]]}}, "values": {"formation_energy_eV_per_atom": -0.669, "energy_above_hull_meV_per_atom": 28, "band_gap_eV": 0.07, "gap_is_direct": false, "least_direct_gap_eV": 0.2, "density_g_per_cm3": 4.0, "volume_Å3_per_atom": 21.21, "magnetic_order": "ferromagnetic", "kind_of_order_is_decided_in_this_method": false, "net_moment_μB_per_formula_unit": 2.0, "dimensions_of_bonding": 3, "is_polar": false, "nearest_neighbours_Å": {"Cu–Cl": 2.24, "Cu–Br": 2.4}, "neighbours": {"Cu1": "5 Cl (4 at 2.34 and 1 at 3.09 Å) and 1 Br at 2.92 Å [CuCl₅Br octahedron, uneven bonds, angles 83 to 97°]", "Cu2": "3 Cl (1 at 2.24 and 2 at 2.33 Å) and 1 Br at 2.40 Å [CuCl₃Br tetrahedron, angles 98 to 119°]", "Br": "4 Cu (2 at 2.40 and 2 at 2.92 Å, the nearest two 105° apart)", "Cl1": "4 Cu (2 at 2.24 and 2 at 3.09 Å, the nearest two 91° apart)", "Cl2": "3 Cu (1 at 2.33 and 2 at 2.34 Å)"}, "shortest_distances_of_other_pairs_Å": {"Cu–Cu": 3.19}, "lowest_mixture_of_other_formulas": [{"formula": "CuCl2", "space_group": "C2/m", "share_of_atoms": 0.6, "formation_energy_eV_per_atom": -0.75, "structure_is_from": "the Materials Project"}, {"formula": "CuBr", "space_group": "F-43m", "share_of_atoms": 0.2, "formation_energy_eV_per_atom": -0.516}, {"formula": "CuCl", "space_group": "F-43m", "share_of_atoms": 0.2, "formation_energy_eV_per_atom": -0.719, "structure_is_from": "the Materials Project"}], "energy_above_that_mixture_meV_per_atom": 28}, "notes_on_the_results": {"notes": ["DFT reaches this structure both by itself and after a learned potential has taken the relaxation's first steps. No distortion of lower symmetry was looked for, except any that an order of spins or orbitals brings, so the crystal may be unstable against one.", "The hull is built from a list of measured and predicted phases of these elements, in the same method. Most of those were relaxed by a learned potential and then loosely by DFT, which in a few left the potential's cell as it was. Where a further search of such a phase's structure and magnetic order ended lower and lowers the hull, that result counts.", "Another state ties with parallel spins, which are shown by convention.", "Through its 1 Br and 5 Cl, Cu1 shares edges with 2 Cu, and corners with 10 Cu (Cu–Cl/Br–Cu 109 to 131°). Through its 1 Br and 3 Cl, Cu2 shares corners with 10 Cu (Cu–Cl/Br–Cu 91 to 131°).", "The magnetic order is undecided, since the lowest states are too close to rank with confidence.", "The gap depends on the order: in r²SCAN+U and on the same k-points, another state, with opposed spins and no net moment, has a gap of 0.20 eV.", "Occupations of the d shells' natural orbitals, out of 1 for each spin, with U = 3 eV on Cu: Cu1, majority 1.00 × 3, 0.99 × 2 and minority 1.00 × 3, 0.99, 0.59; Cu2, majority 1.00 × 3, 0.99 × 2 and minority 0.99 × 2, 0.98, 0.96, 0.88.", "The electrons with a U may settle in several states, and this is the lowest that a search found in this cell.", "The band gap is indirect, from a point near k = (0, 0.42, 0) to a point near k = (0.36, 0, 0.5). Both edges of the gap belong to the minority spin. The least direct gap within one spin lies at a point near k = (0.02, 0.38, 0.02). Here k is in the reciprocal axes of the conventional cell."]}, "run_times": {"relaxation_and_ground_state": ["The learned potential PET-MAD, first guess at the structure, which DFT may not use (20 atoms): 19 s on 4 vCPUs (AMD EPYC).", "r²SCAN+U single point, 7 runs (20 atoms): from 17 s (72 k-points, light settings) to 52 s (24 k-points, spin-polarised) on 4 vCPUs (Intel Xeon), summing to 3.9 min.", "r²SCAN+U single point, 59 runs (spin-polarised): from 11 s (20 atoms, 96 k-points, light settings) to 4.2 min (40 atoms, 128 k-points) on 16 vCPUs, summing to 46 min.", "r²SCAN+U search for the lowest filling of the orbitals, 3 runs (20 atoms, 8 k-points, spin-polarised, light settings): 21 to 62 s each on 4 vCPUs (Intel Xeon), summing to 2.1 min.", "r²SCAN+U relaxation, 3 runs (20 atoms, spin-polarised): from 26 s (90 k-points, 2 steps) to 43 s (48 k-points, 6 steps) on 16 vCPUs (Intel Xeon), summing to 98 s.", "r²SCAN+U single point with band energies, 3 runs (20 atoms, 256 k-points, spin-polarised): from 45 s (bands at 7 k-points) to 1.9 min (bands at 129 k-points) on 16 vCPUs (Intel Xeon), summing to 4.0 min.", "Together these used 14 vCPU-hours."]}}